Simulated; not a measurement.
{"formula": "YCuO2", "space_group": "P6_3/mmc", "property": "band gap's change with temperature", "method": {"name": "the non-adiabatic theory of Allen, Heine and Cardona, with r²SCAN's electrons and harmonic phonons from displaced atoms in a supercell, and a learned potential's thermal expansion", "program": "VASP 6.6.1, with our DFT code for the Born charges, the electronic permittivity and the expansion's effect on the gap; UPET 0.3.1 for the learned potentials; phonopy 4.13.0 to test the phonons; and our own scripts for the force constants, the longest polar waves, Fröhlich's estimate and the expansion", "known_error": "In our tests on tetrahedral group IV, III–V and II–VI semiconductors, 12 slopes near 300 K were typically 12% off measurement, mostly too gentle, and 15 zero-point shifts 40% off (most against the values in Miglio et al., arXiv:2011.12765), mostly too large in size, but other crystals may err far more: in LiH the method missed nearly all of the gap's measured fall from 0 to 300 K."}, "notes": ["Each shift, and each change of the cell, is from the static crystal, whose atoms are at rest. A band edge's shift is positive upward in energy. The edges' wave vectors are the ground state's, and a real or warm crystal may order its valleys otherwise. Excitons, spin–orbit coupling and the phonons' anharmonicity are left out.", "The thermal expansion is by the quasi-harmonic approximation to first order, in the learned potential PET-OMAD, on a structure that the potential relaxed and DFT didn't. Its strains are put on the cell that is given, and DFT gives their effect on the gap.", "Such potentials' expansions are typically 10 to 20% off measurement, and sometimes far more, and they often err on which axis expands more.", "The phonons were calculated in one supercell, of 72 atoms and with one wave vector for its electrons, and interpolated to a mesh of 24×24×8, with a correction for longer polar waves.", "A broadening of the levels by 20 meV leaves the polar phonons' part of the slope unsure by about 20%, and usually too steep.", "The real gap of some compounds of Cu widens with warming. If this is such a crystal, even the slope's sign may be wrong. After our tests, and with our DFT code, this method gave PbTe +0.03 meV/K in all and −0.08 at a fixed lattice, against a measured +0.3 to +0.5 (quoted in arXiv:1809.02643).", "Fröhlich's binding, αħω, is what the field of the polar phonons alone would give a carrier at its band edge, and is only for comparison. Its mass is the square of the mean of √m over directions and over the edge's bands, a polar phonon's energy from the edge.", "The gap at 300 K is the ground state's gap plus the shift, so it has that gap's error.", "The remaining notes are on the crystal's structure and ground state.", "r²SCAN binds monovalent Cu in oxides too weakly against divalent Cu and the metal, by about 0.1 eV for each Cu atom in our test against measurement. So it makes Cu₂O unstable against CuO and Cu, though the real one is stable.", "r²SCAN puts Cu's and Ag's filled d levels too high, so such a compound's gap is typically 0.8 to 1.5 eV too narrow, and can close."], "values": {"slope_at_300_K_meV_per_K": -0.62, "zero_point_shift_meV": -299, "shift_at_300_K_meV": -420, "change_from_0_to_300_K_meV": -121, "band_gap_at_300_K_in_r²SCAN_eV": 2.54, "by_vibrations_at_a_fixed_lattice": {"slope_at_300_K_meV_per_K": -0.64, "zero_point_shift_meV": -304, "shift_at_300_K_meV": -432}, "by_thermal_expansion": {"slope_at_300_K_meV_per_K": 0.02, "zero_point_shift_meV": 5, "shift_at_300_K_meV": 11}, "valence_edge_at_a_fixed_lattice": {"at": "H", "slope_at_300_K_meV_per_K": 0.23, "zero_point_shift_meV": 172, "shift_at_300_K_meV": 218}, "conduction_edge_at_a_fixed_lattice": {"at": "M", "slope_at_300_K_meV_per_K": -0.41, "zero_point_shift_meV": -132, "shift_at_300_K_meV": -214}, "frohlich_coupling": {"hole": 4.0, "electron": 1.7}, "frohlich_binding_meV": {"hole": 225, "electron": 95}, "frohlich_mass_m_e": {"hole": 4.8, "electron": 0.85}, "mean_electronic_permittivity": 4.6, "mean_static_permittivity": 10.2, "mean_polar_phonon_meV": 55, "mean_phonon_meV": 38, "rms_displacement_along_one_axis_pm": {"O": {"0 K": 5.5, "300 K": 8.6}, "Cu": {"0 K": 5.1, "300 K": 11.6}, "Y": {"0 K": 3.8, "300 K": 8.4}}, "volume_change_in_a_learned_potential_percent": {"0 K": 0.58, "300 K": 0.62}, "axes_change_at_300_K_in_a_learned_potential_percent": {"a": 0.0, "c": 0.61}}, "measured": ["Measured on CuYO2 (phase not stated): optical gap 3.5 eV."], "structure": {"cell": {"a": 3.533, "c": 11.329}, "sites": [["Y", "2a", 0, 0, 0], ["Cu", "2c", "1/3", "2/3", 0.25], ["O", "4f", "1/3", "2/3", 0.0904]], "relaxed_in": "r²SCAN", "starting_structure": "a calculated one from the Materials Project"}, "ground_state": {"method": "r²SCAN", "program": "our DFT code", "energy_above_hull_meV_per_atom": 20, "band_gap_eV": 2.96, "magnetic_order": "none"}, "notes_on_the_results": {"notes": ["A second learned potential, PET-MAD, gives its own expansion, likewise of a structure that it relaxed, which moves the gap by +5 meV at 0 K and +8 meV at 300 K, with a slope of +0.014 meV/K.", "Halving that mesh moves the shifts at 0 and 300 K by 5 and 4 meV, and the slope by 0.01 meV/K.", "In VASP's runs for the vibrations, the gap between the wave vectors of the ground state's edges is 3.00 eV before any shift."]}, "run_times": {"this_property": ["Our DFT code, r²SCAN single point, 8 runs (8 atoms): from 7 s (98 k-points) to 11 s (484 k-points) on 4 vCPUs (AMD EPYC), summing to 71 s.", "Our DFT code, r²SCAN DFPT permittivity and Born charges with their ground state (8 atoms, 98 k-points, 98-point k-mesh for the density and further k-points of its own for the field's response): 11 s on 4 vCPUs (AMD EPYC).", "The learned potential PET-OMAD, relaxation, and quasi-harmonic phonons in supercells (8-atom unit cell): 2.5 min on 4 vCPUs (AMD EPYC).", "Our DFT code, r²SCAN single point with band energies, 11 runs (8 atoms, 98 k-points): from 4 s (bands at 4 k-points) to 8 s (bands at 40 k-points) on 4 vCPUs (AMD EPYC), summing to 73 s.", "The learned potential PET-MAD, relaxation, and quasi-harmonic phonons in supercells (8-atom unit cell): 2.8 min on 4 vCPUs (AMD EPYC)."]}}